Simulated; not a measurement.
{"formula": "MgAuZnGa", "space_group": "R3m", "property": "optical response and colour of a metal", "method": {"name": "r²SCAN", "program": "dft", "known_error": "In our tests on 21 metals, its reflectance near 633 nm missed the measured one by 4 percentage points in the median, but by 19 to 28 in copper, TiN and AuAl₂, and in an earlier test by 38 in VN."}, "notes": ["The spectrum is that of independent particles, without local fields or spin–orbit coupling. The free electrons' damping isn't calculated, but taken as 0.1 eV. The transitions between bands are smeared by 0.1 eV, and their lifetimes, which would smooth peaks and dips, are left out.", "A reflectance is a flat surface's at normal incidence, and the colour is that of its mirror reflection in daylight. They and ε are means over polarisations. The film is free-standing and has that mean ε, and the sunlight is AM1.5G. The sphere is far smaller than the wavelength, and a value for a range is a mean over photon energy. The dip is the lowest clear local minimum from 390 to 750 nm, and its place is only rough.", "r²SCAN puts the filled d bands of Au too high, so any transitions from them begin too low, in a true metal by some tenths of an eV.", "The lowest plasmon is taken as the first energy at which ε₁ rises through zero with an ε₂ under 2, or under 5 if that zero is sharp. The strongest peak of energy loss can lie far higher. Over 8 eV ε₁ often grazes zero, so the plasmon can be many eV wide, and another zero could have counted. Its energy hasn't been tested against measurement."], "values": {"unscreened_plasma_energy_of_free_electrons_eV": 7.39, "least_unscreened_plasma_energy_over_polarisations_eV": 6.08, "polarisation_of_plasmon_and_onset": "across c", "lowest_plasmon_eV": 13.33, "interband_onset_eV": null, "reflectance_percent": {"450 nm": 57, "550 nm": 61, "633 nm": 64, "650 nm": 65}, "permittivity_at_633_nm": {"ε1": -10, "ε2": 16}, "dip_in_reflectance": {"wavelength_nm": 470, "reflectance_percent": 56}, "interband_ε2": {"0.5 eV": 23, "0.75 eV": 29, "1 eV": 29, "1.25 eV": 21, "1.5 eV": 17, "2 eV": 14, "3 eV": 14, "5 eV": 3.5}, "plasmonic_quality_−ε1/ε2_at_633_nm": 0.65, "colour_CIELAB": {"L*": 82, "a*": 1, "b*": 4, "C*": 4}, "sunlight_absorbed_by_an_opaque_piece_percent": 29, "daylight_through_a_10_nm_film_percent": 28, "width_of_hyperbolic_range_eV": 0.0, "absorption_of_a_small_sphere_in_water_um2_per_um3": {"400 to 700 nm": 17, "700 to 1350 nm": 4.3}, "mean_interband_ε2_from_800_to_2500_nm": 24}, "structure": {"cell": {"a": 4.358, "c": 13.229}, "sites": [["Mg", "3a", 0, 0, 0], ["Au", "3a", 0, 0, 0.2006], ["Zn", "3a", 0, 0, 0.7833], ["Ga", "3a", 0, 0, 0.5749]], "relaxed_in": "r²SCAN", "starting_structure": "a calculated one from the Alexandria database"}, "ground_state": {"method": "r²SCAN", "program": "dft", "energy_above_hull_meV_per_atom": 65, "magnetic_order": "none"}, "notes_on_the_results": {"notes": ["The free electrons' plasma energy is 7.39 eV (8.0 across c and 6.1 along c). The plasmon is given for light polarised across c, where the crystal conducts best. With the transitions between bands, the lowest plasmon lies at 13.33 eV, where that polarisation's ε₁ rises through zero and ε₂, with the free electrons' part, is 0.86.", "Up to 8 eV, the mean ε₂ of the transitions between bands has a local peak of 30 at 0.9 eV. For light polarised across c, the ε₂ of the transitions between bands is already over 1 at 0.3 eV, the lowest energy that is looked at, so no onset is given. A clear window, in which it stays under 1 just above the plasmon, is looked for only where the plasmon lies under 5 eV.", "At 633 nm, by axis, ε is −13 + 16i across c and −3.3 + 14i along c. Depending on the polarisation, it reflects 70% across c and 53% along c, a contrast of 17 points.", "The absorption of a small sphere of it in water has no strong, clear peak between 0.5 and 5 eV, but rises to 128 μm² per μm³ by 5 eV. The sphere's plasmon needs ε₁ near −3.5 and a small ε₂.", "From 2.50 eV to 2.72 eV, ε₁ is negative for one polarisation and positive for another, and that is the widest of several such stretches. But to count as hyperbolic it has to be larger in size than ε₂ in both, and no such range is 0.05 eV wide. Within that stretch it comes nearest at 2.60 eV, where ε is −6.7 + 12i across c and 1.5 + 16i along c.", "The remaining notes are on the crystal's structure and ground state.", "The crystal's relaxation began in space group Cm with 4 atoms in the primitive cell, and ended within 0.03 Å of the higher symmetry of space group R3m."]}, "run_times": {"this_property": ["r²SCAN single point with independent-particle optics (4 atoms, 800 k-points, 400-point k-mesh for the optics, 50 bands, k·p interpolation between the k-points): 49 s on 4 vCPUs (AMD EPYC)."]}}